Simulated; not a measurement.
{"formula": "Na3Ca3OsO8", "space_group": "R-3m", "property": "Bader charges", "method": {"name": "r²SCAN, with Bader's analysis of the density", "program": "our DFT code", "known_error": "In our tests on over 100 crystals, our DFT code's and VASP's mean charges of an element differed by 0.01 e in the median, and by about 0.3 e at most, in perchlorates, where our DFT code's match a calculation with all the electrons."}, "notes": ["Sites are numbered by element in the order of the structure's list, and are given only where an element's atoms differ by 0.05 e or more.", "A Bader charge is not an oxidation state: in a salt it's usually smaller, and in an alloy it also counts how the atoms share the space.", "Our own script averages the atoms' charges, and gives any maximum of the density on a bond between two like atoms of a non-metal or metalloid to those atoms.", "The values leave out spin–orbit coupling.", "The remaining notes are on the crystal's structure and ground state.", "The magnetic orders were compared without spin–orbit coupling, which is strong on Os, and can change which is lowest.", "r²SCAN can choose the wrong magnetic order, or give one to a crystal that really has none."], "caution": "The crystal's structure or ground state is in some doubt; see the notes after the results.", "values": {"mean_charges_e": {"Na": 0.87, "Ca": 1.55, "Os": 2.71, "O": -1.25}, "charges_of_unlike_sites_e": {"O1": -1.49, "O2": -1.16}, "mean_basin_volumes_Å3": {"Na": 8.5, "Ca": 12.1, "Os": 9.5, "O": 16.7}}, "structure": {"cell": {"a": 6.677, "c": 16.344}, "sites": [["Na", "9d", 0.5, 0, 0.5], ["Ca", "9e", 0.5, 0, 0], ["Os", "3a", 0, 0, 0], ["O", "6c", 0, 0, 0.26], ["O", "18h", 0.1358, 0.8642, 0.0653]], "relaxed_in": "r²SCAN", "starting_structure": "a calculated one from the Alexandria database"}, "ground_state": {"method": "r²SCAN", "program": "our DFT code", "energy_above_hull_meV_per_atom": 49, "magnetic_order": "ferromagnetic", "kind_of_order_is_decided_in_this_method": false}, "notes_on_the_results": {"notes": ["The basins leave out 3% of the cell, where the density is under 0.001 electrons per bohr³.", "The remaining notes are on the crystal's structure and ground state.", "The magnetic order is undecided, since the lowest states are too close to rank with confidence.", "Without a U, the gap in r²SCAN of a compound with moments on an open d shell can be several times too narrow."]}, "run_times": {"this_property": ["Our DFT code, r²SCAN single point with Bader charges (15 atoms, 432 k-points, spin-polarised): 47 s on 16 vCPUs (Intel Xeon)."]}}